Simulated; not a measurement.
{"formula": "La2SnGe", "space_group": "P2_1/m", "property": "optical response and colour of a metal", "method": {"name": "r²SCAN", "program": "dft", "known_error": "In our tests on 21 metals, its reflectance near 633 nm missed the measured one by 4 percentage points in the median, but by 19 to 28 in copper, TiN and AuAl₂, and in an earlier test by 38 in VN."}, "notes": ["The spectrum is that of independent particles, without local fields or spin–orbit coupling. The free electrons' damping isn't calculated, but taken as 0.1 eV. The transitions between bands are smeared by 0.1 eV, and their lifetimes, which would smooth peaks and dips, are left out.", "A reflectance is a flat surface's at normal incidence, and the colour is that of its mirror reflection in daylight. They and ε are means over polarisations. The film is free-standing and has that mean ε, and the sunlight is AM1.5G. The sphere is far smaller than the wavelength, and a value for a range is a mean over photon energy. The dip is the lowest clear local minimum from 390 to 750 nm, and its place is only rough.", "r²SCAN misplaces the f levels of La, so the transitions from or to them are unreliable.", "The lowest plasmon is taken as the first energy at which ε₁ rises through zero with an ε₂ under 2, or under 5 if that zero is sharp. The strongest peak of energy loss can lie far higher. Over 8 eV ε₁ often grazes zero, so the plasmon can be many eV wide, and another zero could have counted. Its energy hasn't been tested against measurement."], "structure": {"cell": {"a": 6.323, "b": 4.269, "c": 9.212, "beta": 107.09}, "sites": [["La", "2e", 0.1951, 0.25, 0.4238], ["La", "2e", 0.7176, 0.25, 0.9382], ["Sn", "2e", 0.6274, 0.25, 0.2893], ["Ge", "2e", 0.1225, 0.25, 0.7932]], "relaxed_in": "r²SCAN", "starting_structure": "a calculated one from the Alexandria database"}, "values": {"unscreened_plasma_energy_of_free_electrons_eV": 2.81, "least_unscreened_plasma_energy_over_polarisations_eV": 1.38, "polarisation_of_plasmon_and_onset": "in the direction in which the crystal conducts best", "lowest_plasmon_eV": 12.75, "interband_onset_eV": null, "reflectance_percent": {"450 nm": 44, "550 nm": 45, "633 nm": 46, "650 nm": 46}, "permittivity_at_633_nm": {"ε1": 5.8, "ε2": 16}, "dip_in_reflectance": {"wavelength_nm": 480, "reflectance_percent": 44}, "interband_ε2": {"0.5 eV": 22, "0.75 eV": 18, "1 eV": 17, "1.25 eV": 16, "1.5 eV": 15, "2 eV": 15, "3 eV": 15, "5 eV": 8.2}, "colour_CIELAB": {"L*": 73, "a*": 1, "b*": 1, "C*": 1}, "sunlight_absorbed_by_an_opaque_piece_percent": 53, "daylight_through_a_10_nm_film_percent": 29, "width_of_hyperbolic_range_eV": 0.12, "absorption_of_a_small_sphere_in_water_um2_per_um3": {"400 to 700 nm": 13, "700 to 1350 nm": 5.6}, "mean_interband_ε2_from_800_to_2500_nm": 17}, "ground_state": {"method": "r²SCAN", "program": "dft", "energy_above_hull_meV_per_atom": 23, "magnetic_order": "none"}, "notes_on_the_results": {"notes": ["The free electrons' plasma energy is 2.81 eV (4.0 along b, 2.4 at 18° from a and 1.4 at 35° from c). The plasmon is given for light polarised in the direction in which the crystal conducts best. That polarisation's ε₁ first rises through zero at 0.87 eV, but with an ε₂ of 18 that is too damped to count as a plasmon. The lowest zero that is sharp, or has little loss, is the plasmon at 12.75 eV.", "For light polarised in the direction in which the crystal conducts best, the ε₂ of the transitions between bands is already over 1 at 0.3 eV, the lowest energy that is looked at, so no onset is given. A clear window, in which it stays under 1 just above the plasmon, is looked for only where the plasmon lies under 5 eV.", "At 633 nm, by axis, ε is −0.14 + 18i along b, 7.6 + 13i at 36° from c and 10 + 17i at 19° from a. Depending on the polarisation, the reflectance runs from 40 to 52%, a contrast of 12 points.", "The absorption of a small sphere of it in water has no strong, clear peak between 0.5 and 5 eV, but rises to 59 μm² per μm³ by 5 eV. The sphere's plasmon needs ε₁ near −3.5 and a small ε₂.", "From 0.47 eV to 0.59 eV the crystal is hyperbolic: ε₁ is negative for one polarisation and positive for another, and in both larger in size than ε₂. The loss matters least at 0.53 eV, where ε is −34 + 29i along b and 19 + 16i at 39° from c. Its lower end is set by the positive ε₁, and just beyond it ε is 16 + 17i at 39° from c. Its upper end is set by the negative ε₁, and just beyond it ε is −24 + 24i along b."]}, "run_times": {"this_property": ["r²SCAN single point with independent-particle optics (8 atoms, 240 k-points, 120-point k-mesh for the optics, 165 bands, k·p interpolation between the k-points): 3.6 min on 4 vCPUs (AMD EPYC)."]}}